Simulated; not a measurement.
{"formula": "Y2ZnTiO6", "space_group": "P2_1/c", "property": "band gap", "method": {"name": "HSE06, without phonons or spin–orbit coupling, but for the values that name the coupling", "program": "dft"}, "notes": ["Coordinates of k are in the reciprocal axes of the conventional cell."], "structure": {"cell": {"a": 5.293, "b": 5.632, "c": 9.241, "beta": 124.3}, "sites": [["Y", "4e", 0.2281, 0.0705, 0.7477], ["Zn", "2a", 0, 0, 0], ["Ti", "2d", 0.5, 0, 0.5], ["O", "4e", 0.1444, 0.1843, 0.4441], ["O", "4e", 0.256, 0.7053, 0.4364], ["O", "4e", 0.3753, 0.0446, 0.258]], "relaxed_in": "r²SCAN", "starting_structure": "a calculated one from the Open Quantum Materials Database"}, "values": {"band_gap_eV": 4.82, "gap_type": "direct", "valence_top_at": "zone-boundary point k = (0.5, 0, 0)", "conduction_bottom_at": "zone-boundary point k = (0.5, 0, 0)", "least_direct_gap_eV": 4.82, "band_gap_with_spin_orbit_eV": 4.81}, "ground_state": {"method": "r²SCAN", "program": "dft", "energy_above_hull_meV_per_atom": 24, "band_gap_eV": 3.49, "magnetic_order": "none"}, "notes_on_the_results": {"notes": ["The valence bands are as high at a point near k = (0.46, 0, −0.42), to within 0.01 eV.", "The gap with spin–orbit coupling is HSE06's, less the 0.01 eV that the coupling takes from the gap in r²SCAN on this structure."], "on_the_method": {"known_error": "In our tests on 35 oxides of early transition metals to which it gave over 4 eV, HSE06's gap was always wider than the measured one, mostly an edge of absorption, by 1.0 eV on average."}}, "run_times": {"this_property": ["HSE06 single point with band energies (20 atoms, 24 k-points, bands at 7 k-points): 24 s on 16 vCPUs (AMD EPYC).", "r²SCAN+SOC single point with band energies (20 atoms, 48 k-points, with a search for the band edges over many further k-points): 20 s on 16 vCPUs (AMD EPYC).", "Together these used 12 vCPU-minutes.", "Of these, the runs added for a study of the band edges with spin–orbit coupling (methods run: r²SCAN+SOC) used 5.3 vCPU-minutes.", "A calculation may also rest on runs that weren't added for it."]}}